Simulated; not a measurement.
{"material": "Cd₀.₁₂₅Mg₀.₈₇₅Se/InP on InP(110)", "family": "junctions between semiconductors of different families", "design": {"substrate": "InP", "face": "110", "first": "Cd0.125Mg0.875Se", "second": "InP"}, "junction": "Cd₀.₁₂₅Mg₀.₈₇₅Se/InP on InP(110)", "substrate": "InP", "face": "110", "method": "VASP. Each layer is strained to the substrate's lattice and relaxed in r²SCAN+rVV10. Its band edges are HSE06's, plus the shift that spin–orbit coupling gives the valence edge in r²SCAN. A superlattice of the two, relaxed in r²SCAN, lines them up. An alloy's conduction edge is the centre of its lowest unfolded valley. Its valence edge comes from the centre of its cell's three top levels, split again by the standard three-band formula, with its parents' calculated splitting under this strain and the cell's own strength of spin–orbit coupling.", "check_against_measurements": {"summary": "Against 14 measured junctions between families, the barrier for holes missed by 0.38 eV on average and by up to 0.75. Ten have germanium or its tin alloy as one side, six of them from one laboratory, and all ten steps came out too large in size. Only two join a III–V to a II–VI, and both came out about 0.2 eV too small. The other two, with silicon and copper chloride, came out 0.6 eV too small, and silicon-rich layers were left out of these rules after that was seen. Ten were measured on (001), where the offset depends on the interface's make-up, and all were calculated on (110). Barriers for electrons missed by 0.34 on average, their changes were no better than predicting none, and the gaps weren't scored.", "properties": {"barrier for holes": {"bar": "missed, with values 0.38 eV off on average against a bar of 0.34, though its error in a change is 0.17 where predicting no change has 0.49", "least_change_taken_as_resolved": "0.65 eV"}}, "failed": {"barrier for electrons": "an error in a change of 0.34 eV, against a bar of 0.17 and 0.33 for predicting no change"}}, "limits": "The atoms are at rest and the interfaces abrupt. Each layer is taken as coherent and uniform, whether or not it could be grown so. This method's gaps are mostly too small, by up to about 0.3 eV in cubic III–V compounds, 0.5 in cubic II–VI ones and 0.9 in ZnO, so it can close a narrow gap that is really open. Real interfaces between families mix and dope each other, which is left out. Against the centre of the top levels in cells of 256 atoms, in r²SCAN without spin–orbit coupling, an alloy's valence edge was mostly within 0.04 eV, but up to 0.12 too low in alloys of very unlike anions, whose highest, partly localised level lay up to 0.18 above it. The small cell also mixes the valleys, so the conduction edge can lie 0.3 eV above the cell's lowest level, and is then uncertain by about 0.1.", "definition": "A barrier is the step in energy that a carrier meets in passing from the first layer into the second, as the mean of the superlattice's two interfaces. For electrons it is the second layer's conduction edge less the first's, and for holes the first layer's valence edge less the second's.", "barriers_eV": {"HSE06": {"electrons": -0.597, "holes": -1.247}, "HSE06 with spin–orbit coupling": {"electrons": -0.597, "holes": -1.174}}, "alignment_as_calculated": "of type I, with both carriers in the second layer, though its smaller barrier is near enough to zero for the method's error to change the type", "first_layer": {"material": "Cd0.125Mg0.875Se", "cell": "one special quasirandom structure of 32 atoms", "unstrained_a_by_Vegards_law_A": 5.957, "mean_strain_in_plane_percent": -1.21, "strain_along_growth_axis_percent": 1.11, "mean_tensile_stress_in_plane_GPa": -0.9, "mean_bond_lengths_A": {"Cd–Se": 2.636, "Mg–Se": 2.559}, "band_gap_eV": {"HSE06": 3.255, "HSE06 with spin–orbit coupling": 3.155}, "HSE06_valleys_above_conduction_edge_eV": {"Γ": [0.0], "X": [0.9, 0.91, 0.86], "Δ": [1.08, 1.08, 1.04], "L": [1.68, 1.68, 1.57, 1.56]}, "splitting_of_top_two_valence_bands_from_its_parents_under_this_strain_eV": 0.07, "small_cells_own_highest_level_above_the_valence_edge_eV": 0.01, "structure_before_relaxing": {"cell_A": [[8.323, 0.0, 0.0], [0.0, 11.77, 0.0], [0.0, 0.0, 8.486]], "symbols": ["Cd", "Se", "Mg", "Se", "Mg", "Se", "Cd", "Se", "Mg", "Se", "Mg", "Se", "Mg", "Se", "Mg", "Se", "Mg", "Se", "Mg", "Se", "Mg", "Se", "Mg", "Se", "Mg", "Se", "Mg", "Se", "Mg", "Se", "Mg", "Se"], "positions_A": [[0.0, 0.0, 1.061], [0.0, 1.471, 3.182], [2.081, 2.942, 3.182], [2.081, 4.414, 1.061], [0.0, 0.0, 5.304], [0.0, 1.471, 7.425], [2.081, 2.942, 7.425], [2.081, 4.414, 5.304], [0.0, 5.885, 1.061], [0.0, 7.356, 3.182], [2.081, 8.828, 3.182], [2.081, 10.299, 1.061], [0.0, 5.885, 5.304], [0.0, 7.356, 7.425], [2.081, 8.828, 7.425], [2.081, 10.299, 5.304], [4.161, 0.0, 1.061], [4.161, 1.471, 3.182], [6.242, 2.942, 3.182], [6.242, 4.414, 1.061], [4.161, 0.0, 5.304], [4.161, 1.471, 7.425], [6.242, 2.942, 7.425], [6.242, 4.414, 5.304], [4.161, 5.885, 1.061], [4.161, 7.356, 3.182], [6.242, 8.828, 3.182], [6.242, 10.299, 1.061], [4.161, 5.885, 5.304], [4.161, 7.356, 7.425], [6.242, 8.828, 7.425], [6.242, 10.299, 5.304]]}, "structure_after_relaxing": {"cell_A": [[8.323, 0.0, 0.0], [0.0, 11.77, 0.0], [0.0, 0.0, 8.518]], "symbols": ["Cd", "Se", "Mg", "Se", "Mg", "Se", "Cd", "Se", "Mg", "Se", "Mg", "Se", "Mg", "Se", "Mg", "Se", "Mg", "Se", "Mg", "Se", "Mg", "Se", "Mg", "Se", "Mg", "Se", "Mg", "Se", "Mg", "Se", "Mg", "Se"], "positions_A": [[-0.01, 0.01, 1.072], [-0.004, 1.497, 3.253], [2.088, 2.951, 3.207], [2.081, 4.441, 1.127], [-0.002, -0.021, 5.312], [-0.05, 1.462, 7.392], [2.102, 2.974, 7.452], [2.081, 4.46, 5.271], [-0.004, 5.909, 1.077], [-0.003, 7.354, 3.194], [2.082, 8.827, 3.183], [2.133, 10.246, 1.054], [-0.007, 5.92, 5.322], [0.0, 7.34, 7.461], [2.082, 8.826, 7.439], [2.081, 10.27, 5.314], [4.161, 0.025, 1.078], [4.161, 1.454, 3.207], [6.232, 2.962, 3.201], [6.241, 4.405, 1.07], [4.163, -0.016, 5.319], [4.228, 1.417, 7.449], [6.24, 2.995, 7.441], [6.239, 4.424, 5.316], [4.165, 5.911, 1.08], [4.163, 7.343, 3.205], [6.239, 8.826, 3.185], [6.18, 10.234, 1.059], [4.164, 5.914, 5.335], [4.16, 7.335, 7.462], [6.241, 8.826, 7.44], [6.241, 10.262, 5.313]]}}, "second_layer": {"material": "InP", "cell": "four atoms", "unstrained_a_by_Vegards_law_A": 5.885, "mean_strain_in_plane_percent": 0.0, "strain_along_growth_axis_percent": -0.0, "mean_tensile_stress_in_plane_GPa": -0.0, "mean_bond_lengths_A": {"In–P": 2.548}, "band_gap_eV": {"HSE06": 1.411, "HSE06 with spin–orbit coupling": 1.384}, "HSE06_valleys_above_conduction_edge_eV": {"Γ": [0.0], "L": [0.81, 0.81, 0.81, 0.81], "X": [0.97, 0.97, 0.97], "Δ": [1.04, 1.04, 1.04]}, "r2SCAN_splitting_of_top_two_valence_bands_eV": 0.0, "structure_before_relaxing": {"cell_A": [[4.161, 0.0, 0.0], [0.0, 5.885, 0.0], [0.0, 0.0, 4.161]], "symbols": ["In", "P", "In", "P"], "positions_A": [[0.0, 0.0, 1.04], [0.0, 1.471, 3.121], [2.081, 2.942, 3.121], [2.081, 4.414, 1.04]]}, "structure_after_relaxing": {"cell_A": [[4.161, 0.0, 0.0], [0.0, 5.885, 0.0], [0.0, 0.0, 4.161]], "symbols": ["In", "P", "In", "P"], "positions_A": [[0.0, 0.0, 1.04], [0.0, 1.471, 3.121], [2.081, 2.942, 3.121], [2.081, 4.414, 1.04]]}}, "superlattice_before_relaxing": {"cell_A": [[8.323, 0.0, 0.0], [0.0, 11.77, 0.0], [0.0, 0.0, 33.682]], "symbols": ["Cd", "Se", "Mg", "Se", "Mg", "Se", "Cd", "Se", "Mg", "Se", "Mg", "Se", "Mg", "Se", "Mg", "Se", "Mg", "Se", "Mg", "Se", "Mg", "Se", "Mg", "Se", "Mg", "Se", "Mg", "Se", "Mg", "Se", "Mg", "Se", "Cd", "Se", "Mg", "Se", "Mg", "Se", "Cd", "Se", "Mg", "Se", "Mg", "Se", "Mg", "Se", "Mg", "Se", "Mg", "Se", "Mg", "Se", "Mg", "Se", "Mg", "Se", "Mg", "Se", "Mg", "Se", "Mg", "Se", "Mg", "Se", "In", "P", "In", "P", "In", "P", "In", "P", "In", "P", "In", "P", "In", "P", "In", "P", "In", "P", "In", "P", "In", "P", "In", "P", "In", "P", "In", "P", "In", "P", "In", "P", "In", "P", "In", "P", "In", "P", "In", "P", "In", "P", "In", "P", "In", "P", "In", "P", "In", "P", "In", "P", "In", "P", "In", "P", "In", "P", "In", "P", "In", "P", "In", "P"], "positions_A": [[8.313, 0.01, 1.072], [8.319, 1.497, 3.253], [2.088, 2.951, 3.207], [2.081, 4.441, 1.127], [8.32, 11.749, 5.312], [8.272, 1.462, 7.392], [2.102, 2.974, 7.452], [2.081, 4.46, 5.271], [8.319, 5.909, 1.077], [8.32, 7.354, 3.194], [2.082, 8.827, 3.183], [2.133, 10.246, 1.054], [8.316, 5.92, 5.322], [0.0, 7.34, 7.461], [2.082, 8.826, 7.439], [2.081, 10.27, 5.314], [4.161, 0.025, 1.078], [4.161, 1.454, 3.207], [6.232, 2.962, 3.201], [6.241, 4.405, 1.07], [4.163, 11.754, 5.319], [4.228, 1.417, 7.449], [6.24, 2.995, 7.441], [6.239, 4.424, 5.316], [4.165, 5.911, 1.08], [4.163, 7.343, 3.205], [6.239, 8.826, 3.185], [6.18, 10.234, 1.059], [4.164, 5.914, 5.335], [4.16, 7.335, 7.462], [6.241, 8.826, 7.44], [6.241, 10.262, 5.313], [8.313, 0.01, 9.59], [8.319, 1.497, 11.771], [2.088, 2.951, 11.726], [2.081, 4.441, 9.646], [8.32, 11.749, 13.83], [8.272, 1.462, 15.911], [2.102, 2.974, 15.97], [2.081, 4.46, 13.789], [8.319, 5.909, 9.596], [8.32, 7.354, 11.712], [2.082, 8.827, 11.701], [2.133, 10.246, 9.573], [8.316, 5.92, 13.84], [0.0, 7.34, 15.979], [2.082, 8.826, 15.957], [2.081, 10.27, 13.833], [4.161, 0.025, 9.596], [4.161, 1.454, 11.725], [6.232, 2.962, 11.719], [6.241, 4.405, 9.588], [4.163, 11.754, 13.838], [4.228, 1.417, 15.967], [6.24, 2.995, 15.959], [6.239, 4.424, 13.834], [4.165, 5.911, 9.598], [4.163, 7.343, 11.723], [6.239, 8.826, 11.703], [6.18, 10.234, 9.577], [4.164, 5.914, 13.853], [4.16, 7.335, 15.98], [6.241, 8.826, 15.958], [6.241, 10.262, 13.831], [0.0, 0.0, 18.077], [0.0, 1.471, 20.157], [2.081, 2.942, 20.157], [2.081, 4.414, 18.077], [0.0, 0.0, 22.238], [0.0, 1.471, 24.319], [2.081, 2.942, 24.319], [2.081, 4.414, 22.238], [0.0, 0.0, 26.399], [0.0, 1.471, 28.48], [2.081, 2.942, 28.48], [2.081, 4.414, 26.399], [0.0, 0.0, 30.561], [0.0, 1.471, 32.641], [2.081, 2.942, 32.641], [2.081, 4.414, 30.561], [0.0, 5.885, 18.077], [0.0, 7.356, 20.157], [2.081, 8.828, 20.157], [2.081, 10.299, 18.077], [0.0, 5.885, 22.238], [0.0, 7.356, 24.319], [2.081, 8.828, 24.319], [2.081, 10.299, 22.238], [0.0, 5.885, 26.399], [0.0, 7.356, 28.48], [2.081, 8.828, 28.48], [2.081, 10.299, 26.399], [0.0, 5.885, 30.561], [0.0, 7.356, 32.641], [2.081, 8.828, 32.641], [2.081, 10.299, 30.561], [4.161, 0.0, 18.077], [4.161, 1.471, 20.157], [6.242, 2.942, 20.157], [6.242, 4.414, 18.077], [4.161, 0.0, 22.238], [4.161, 1.471, 24.319], [6.242, 2.942, 24.319], [6.242, 4.414, 22.238], [4.161, 0.0, 26.399], [4.161, 1.471, 28.48], [6.242, 2.942, 28.48], [6.242, 4.414, 26.399], [4.161, 0.0, 30.561], [4.161, 1.471, 32.641], [6.242, 2.942, 32.641], [6.242, 4.414, 30.561], [4.161, 5.885, 18.077], [4.161, 7.356, 20.157], [6.242, 8.828, 20.157], [6.242, 10.299, 18.077], [4.161, 5.885, 22.238], [4.161, 7.356, 24.319], [6.242, 8.828, 24.319], [6.242, 10.299, 22.238], [4.161, 5.885, 26.399], [4.161, 7.356, 28.48], [6.242, 8.828, 28.48], [6.242, 10.299, 26.399], [4.161, 5.885, 30.561], [4.161, 7.356, 32.641], [6.242, 8.828, 32.641], [6.242, 10.299, 30.561]]}, "superlattice_after_relaxing": {"cell_A": [[8.323, 0.0, 0.0], [0.0, 11.77, 0.0], [0.0, 0.0, 33.682]], "symbols": ["Cd", "Se", "Mg", "Se", "Mg", "Se", "Cd", "Se", "Mg", "Se", "Mg", "Se", "Mg", "Se", "Mg", "Se", "Mg", "Se", "Mg", "Se", "Mg", "Se", "Mg", "Se", "Mg", "Se", "Mg", "Se", "Mg", "Se", "Mg", "Se", "Cd", "Se", "Mg", "Se", "Mg", "Se", "Cd", "Se", "Mg", "Se", "Mg", "Se", "Mg", "Se", "Mg", "Se", "Mg", "Se", "Mg", "Se", "Mg", "Se", "Mg", "Se", "Mg", "Se", "Mg", "Se", "Mg", "Se", "Mg", "Se", "In", "P", "In", "P", "In", "P", "In", "P", "In", "P", "In", "P", "In", "P", "In", "P", "In", "P", "In", "P", "In", "P", "In", "P", "In", "P", "In", "P", "In", "P", "In", "P", "In", "P", "In", "P", "In", "P", "In", "P", "In", "P", "In", "P", "In", "P", "In", "P", "In", "P", "In", "P", "In", "P", "In", "P", "In", "P", "In", "P", "In", "P", "In", "P"], "positions_A": [[8.322, 0.073, 1.012], [8.322, 1.458, 3.283], [2.09, 2.904, 3.21], [2.082, 4.383, 1.103], [8.32, 11.707, 5.329], [8.269, 1.421, 7.403], [2.099, 2.938, 7.441], [2.086, 4.428, 5.257], [8.323, 5.895, 1.073], [8.321, 7.304, 3.217], [2.083, 8.775, 3.228], [2.122, 10.234, 1.117], [8.311, 5.872, 5.337], [-0.001, 7.305, 7.46], [2.085, 8.784, 7.446], [2.085, 10.236, 5.333], [4.16, 0.02, 1.079], [4.163, 1.416, 3.231], [6.234, 2.912, 3.236], [6.241, 4.382, 1.118], [4.167, 11.72, 5.332], [4.223, 1.374, 7.455], [6.232, 2.944, 7.453], [6.238, 4.381, 5.334], [4.161, 5.897, 1.071], [4.165, 7.301, 3.217], [6.242, 8.777, 3.217], [6.199, 10.237, 1.11], [4.174, 5.876, 5.335], [4.161, 7.295, 7.458], [6.238, 8.784, 7.443], [6.241, 10.225, 5.324], [8.315, -0.035, 9.601], [8.319, 1.466, 11.777], [2.092, 2.913, 11.704], [2.081, 4.412, 9.634], [8.321, 11.706, 13.824], [8.281, 1.4, 15.928], [2.084, 3.006, 16.027], [2.082, 4.408, 13.768], [8.311, 5.869, 9.584], [8.317, 7.311, 11.703], [2.085, 8.778, 11.701], [2.136, 10.198, 9.577], [8.313, 5.854, 13.808], [-0.001, 7.327, 15.923], [2.08, 8.84, 15.962], [2.082, 10.234, 13.807], [4.163, -0.028, 9.59], [4.163, 1.42, 11.702], [6.229, 2.927, 11.702], [6.241, 4.367, 9.581], [4.161, 11.714, 13.799], [4.205, 1.398, 15.914], [6.243, 2.955, 15.958], [6.239, 4.367, 13.818], [4.173, 5.871, 9.588], [4.166, 7.299, 11.714], [6.237, 8.782, 11.705], [6.18, 10.186, 9.579], [4.168, 5.854, 13.822], [4.162, 7.331, 15.931], [6.242, 8.842, 15.965], [6.24, 10.23, 13.808], [-0.004, -0.062, 18.166], [-0.002, 1.525, 20.148], [2.081, 2.991, 20.15], [2.081, 4.458, 18.077], [0.0, 0.051, 22.233], [0.0, 1.521, 24.315], [2.081, 2.992, 24.322], [2.081, 4.458, 22.238], [-0.0, 0.049, 26.395], [-0.0, 1.515, 28.479], [2.081, 2.99, 28.481], [2.081, 4.464, 26.402], [-0.0, 0.05, 30.569], [-0.0, 1.519, 32.64], [2.101, 2.915, 32.542], [2.083, 4.48, 30.552], [-0.021, 5.855, 18.169], [-0.002, 7.419, 20.163], [2.081, 8.892, 20.125], [2.08, 10.29, 18.006], [-0.0, 5.932, 22.238], [-0.0, 7.404, 24.32], [2.081, 8.877, 24.313], [2.081, 10.345, 22.227], [-0.0, 5.936, 26.406], [-0.0, 7.405, 28.491], [2.08, 8.881, 28.483], [2.08, 10.347, 26.397], [-0.0, 5.952, 30.592], [-0.0, 7.349, 32.713], [2.085, 8.768, 32.558], [2.083, 10.353, 30.572], [4.165, -0.062, 18.16], [4.164, 1.523, 20.145], [6.242, 3.003, 20.125], [6.241, 4.406, 18.004], [4.161, 0.051, 22.234], [4.161, 1.52, 24.319], [6.242, 2.992, 24.313], [6.242, 4.457, 22.225], [4.161, 0.049, 26.404], [4.161, 1.514, 28.492], [6.242, 2.99, 28.48], [6.242, 4.462, 26.398], [4.161, 0.062, 30.594], [4.161, 1.466, 32.713], [6.221, 2.916, 32.55], [6.239, 4.479, 30.555], [4.182, 5.855, 18.172], [4.164, 7.42, 20.164], [6.242, 8.893, 20.14], [6.242, 10.278, 18.017], [4.161, 5.932, 22.238], [4.161, 7.404, 24.318], [6.242, 8.877, 24.316], [6.242, 10.349, 22.235], [4.161, 5.936, 26.403], [4.161, 7.409, 28.484], [6.242, 8.88, 28.484], [6.242, 10.348, 26.4], [4.161, 5.953, 30.578], [4.161, 7.337, 32.703], [6.238, 8.768, 32.554], [6.24, 10.353, 30.571]]}, "run_times": ["r²SCAN+rVV10 relaxation of a strained layer in VASP, 2 runs (4 to 32 atoms): 53 to 3,197 s each on 16 vCPUs (AMD EPYC, Intel Xeon).", "r²SCAN and HSE06 levels of a strained layer in VASP, 2 runs (4 to 32 atoms): 90 to 1,035 s each on 16 vCPUs (AMD EPYC, Intel Xeon).", "r²SCAN levels of a strained layer, without and with spin–orbit coupling, in VASP, 2 runs (4 to 32 atoms): 52 to 397 s each on 16 vCPUs (AMD EPYC, Intel Xeon).", "r²SCAN relaxation of the superlattice in VASP (128 atoms): 2,595 s on 60 vCPUs (AMD EPYC)."]}